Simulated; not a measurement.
{"formula": "PbAu2Cl8", "space_group": "I422", "property": "orbital make-up of the electronic states", "method": {"name": "r²SCAN+rVV10, with Löwdin's projections of the states", "program": "our DFT code", "known_error": "In our tests on 61 crystals, our DFT code and VASP agreed within 0.05 eV on a centre and 1 point on a share nine times in ten, but another choice of orbitals often changes a share by 10 to 60% of itself, and typically moves a centre by 0.1 eV, or by 0.3 for an early metal's d and 0.7 for a metal's p."}, "notes": ["Our DFT code projects the states on free atoms' orbitals, made orthogonal by Löwdin's method, and our own script averages over energy, so counts and shares are approximate.", "A shell's centre is the mean energy of the middle 80% of its filled states, over all its element's atoms, and its marks are the means around their 10% and 90% points. Its count includes its share of the bonds, so a formally empty shell has one too.", "Energies are from the valence-band top, and states are counted down to −12 eV, or −17 for Pb 6s, Pb 6p and Cl 3p. A shell may have gaps between its marks, so its centre is a mean and needn't be a level. Weight in a distant band can pull a mark far out, and the centre too.", "The shares of the highest filled and the lowest empty state are means over any states that are degenerate with them. Those within 0.3 eV can differ, since a flatter band nearby can outweigh that state.", "The rest of the states lies in shells that aren't named, such as most elements' outer s, or in no orbital, as between the atoms. Most metals' empty p shells aren't projected on, so their neighbours' counts and shares take in part of that weight.", "These states are calculated without spin–orbit coupling, which would split Au 5d and Pb 6p.", "The remaining notes are on the crystal's structure and ground state.", "In our tests on compounds of Rh, Ir, Pd, Pt or Au with oxygen or a halogen, the gap in r²SCAN+rVV10 was typically 30 to 50% narrower than HSE06's, which may itself be too wide."], "structure": {"cell": {"a": 6.87, "c": 12.326}, "sites": [["Pb", "2a", 0, 0, 0], ["Au", "4d", 0, 0.5, 0.25], ["Cl", "16k", 0.1639, 0.3236, 0.6199]], "relaxed_in": "r²SCAN+rVV10", "starting_structure": "a calculated one from the Open Quantum Materials Database"}, "values": {"filled_shells": {"Pb 6s": {"electrons_per_atom": 2.0, "centre_eV": -5.97, "lower_mark_eV": -7.3, "upper_mark_eV": -0.8}, "Pb 6p": {"electrons_per_atom": 1.2, "centre_eV": null, "lower_mark_eV": null, "upper_mark_eV": -1.1}, "Au 5d": {"electrons_per_atom": 9.0, "centre_eV": -3.67, "lower_mark_eV": -5.5, "upper_mark_eV": -1.0}, "Cl 3p": {"electrons_per_atom": 5.4, "centre_eV": -1.83, "lower_mark_eV": -4.8, "upper_mark_eV": -0.4}}, "shares_within_0.3_eV_of_the_valence_band_top_percent": {"Cl 3p": 81, "Au 5d": 10, "Pb 6s": 8, "the rest": 1}, "shares_within_0.3_eV_of_the_conduction_band_bottom_percent": {"Cl 3p": 60, "Au 5d": 32, "Pb 6p": 2, "the rest": 5}, "shares_of_the_highest_filled_state_percent": {"Cl 3p": 82, "Pb 6s": 10, "Au 5d": 8, "the rest": 1}, "shares_of_the_lowest_empty_state_percent": {"Cl 3p": 58, "Au 5d": 32, "Pb 6p": 4, "the rest": 6}}, "ground_state": {"method": "r²SCAN+rVV10", "program": "our DFT code", "energy_above_hull_meV_per_atom": 0, "magnetic_order": "none"}, "notes_on_the_results": {"notes": ["Part of Pb 6p lies far down, among the s bands, which pull its lower mark down to −14.5 eV, and can pull its centre too, which comes out at −4.55 eV, so neither is given as a value."]}, "run_times": {"this_property": ["Our DFT code, r²SCAN+rVV10 single point with density of states (11 atoms, 4×4×4 k-mesh, 9×9×9 k-mesh for the density of states): 29 s on 16 vCPUs (Intel Xeon)."]}}